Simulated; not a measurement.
{"formula": "Ca3(BO3)P", "space_group": "P6_3/mmc", "property": "refractive index and optical absorption", "method": {"name": "r²SCAN by independent particles, moved to HSE06's gap, without excitons, local fields, phonons or spin–orbit coupling", "program": "dft", "known_error": "In our tests on 54 crystals with direct gaps over 1.2 eV, it missed the refractive index measured below the gap by 3% on average, while Abbe numbers were about a quarter too high, and absorption near the edge was often only half the measured."}, "notes": ["Local fields, which are strong in a molecule or a molecular ion, would lower the index most along its bonds, and can halve the birefringence.", "The onsets share the error of HSE06's gap. In our tests on 150 semiconductors to which it gave 1 to 4 eV, HSE06 missed the measured gap by 0.3 eV on average, and was up to about 1 eV too narrow in ionic ones.", "The remaining notes are on the crystal's structure and ground state.", "The gap in r²SCAN is typically 20 to 30% too narrow, by our tests."], "structure": {"cell": {"a": 5.052, "c": 11.87}, "sites": [["Ca", "2b", 0, 0, 0.25], ["Ca", "4f", "1/3", "2/3", 0.6029], ["B", "2c", "1/3", "2/3", 0.25], ["P", "2a", 0, 0, 0], ["O", "6h", 0.4895, 0.979, 0.25]], "relaxed_in": "r²SCAN", "starting_structure": "a calculated one, made by putting other elements into a structure from the Materials Project or the Crystallography Open Database and relaxing it with the learned potential PET-OMat"}, "values": {"refractive_index_at_long_wavelengths": 2.16, "electronic_permittivity": 4.67, "refractive_index_at_589_nm": 2.31, "refractive_index_at_589_nm_by_polarisation": {"across c": 2.36, "along c": 2.2}, "birefringence_at_long_wavelengths": 0.109, "birefringence_at_589_nm": 0.164, "abbe_number": 9.8, "onset_of_direct_absorption_at_1_per_μm_eV": 3.38, "onset_above_band_gap_eV": 0.08, "onset_of_direct_absorption_at_10_per_μm_eV": 3.53, "direct_absorption_at_589_nm_per_μm": 0, "efficiency_of_an_ideal_solar_cell_0.5_μm_thick_by_direct_absorption_percent": 1.8}, "ground_state": {"method": "r²SCAN", "program": "dft", "energy_above_hull_meV_per_atom": 0, "magnetic_order": "none"}, "notes_on_the_results": {"notes": ["Every transition is moved up by 0.31 eV, which makes the least direct gap 3.30 eV, as in HSE06. That is also its band gap.", "The transition across r²SCAN's least direct gap, at M, is weak: its Kane energy 2|p|²/m is 0.01 eV, as a mean over polarisations (0.00 across c and 0.03 along c). The first transition at that point whose mean Kane energy is 1 eV or more lies 0.18 eV higher.", "Some polarisation reaches 1 per μm at 3.37 eV, and at 3.50 eV all of them do, a spread of 0.13 eV. By axis, it is first reached at 3.37 eV across c and 3.50 eV along c.", "Up to 10 eV, the mean ε₂, smoothed, has peaks of 7.7 at 3.9 eV, 6.4 at 4.9 eV, 5.9 at 5.5 eV and 4.7 at 7.1 eV."]}, "run_times": {"this_property": ["HSE06 single point with band energies (16 atoms, 50 k-points, bands at 4 k-points): 20 s on 16 vCPUs (AMD EPYC).", "r²SCAN single point with independent-particle optics, 2 runs (16 atoms, 108 k-points): 35 s (1 k-point for the optics, 57 empty bands) and 4.8 min (84 empty bands) on 4 vCPUs.", "Together these used 27 vCPU-minutes."]}}